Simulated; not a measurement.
{"material": "BeO with Zn on 8.33% of the cation sites, stress-free", "series": ["BeO with n Zn on cation sites, in a cell of 48 formula units, stress-free: the number n changes"], "method": "Plane-wave PAW DFT in our DFT code, with static nuclei, in a neutral periodic cell of 48 formula units, Be44Zn4O48. Structures were searched with the learned potential PET-MAD, which also proposed the steps, and relaxed on r²SCAN+rVV10's forces at the k-point (¼, ¼, ¼). Values in r²SCAN, PBEsol and LDA are each relaxed again in that functional, on its own lattice, and HSE06's are single points on the r²SCAN+rVV10 structures. Energies, gaps and charges are taken on four k-points that include Γ, after a search for lower electronic states, which also tries spin in the main method, and in the others if the gap is narrow. A gap is between the last filled and the first empty level there, a defect's included. The smooth cutoff is centred at 570 eV, or 510 eV in HSE06. The cell's size and c/a are free, and it keeps its hexagonal shape. The cations are in one fixed quasi-random arrangement. Coordinations are Hoppe's effective ones, with their weighted bond lengths. The dopants' and vacancies' sites aren't searched again in the reversed state, so it can differ in energy. Uniform reversal is a climbing elastic band on which the columns of atoms along c are held in step. The atoms are otherwise free. A barrier is its top over the starting state. That top wasn't tested for a second unstable direction, so a lower way may lie beside it. The polarisation is half the charge that a reversal moves along c, by Berry phases. Those phases, and the images' and the reversed state's energies, are at (¼, ¼, ¼). The steepest slope is the field along c at which the band's own path would run downhill throughout. Nothing is relaxed in a field, so it only estimates the intrinsic coercive field. Real films switch by nuclei and moving walls, at lower fields. The free path holds no atoms, and its barrier depends on the cell's size. It was searched with PET-MAD, on which its way between the saddles rests. The other methods have only the saddle that is highest in the main one.", "known_errors": ["The checks against measurements give mean differences, for r²SCAN+rVV10 unless another method is named. Our marks were set beforehand. A value's is in brackets, and changes between compositions or stresses have to be within 50% of their size, with 80% going the right way.", "The polarisation, against the remanent one of AlScN, AlBN, AlYN, AlGdN, GaScN and ZnMgO films: 7% off on 15 values (mark 10%); the changes are 37% off; 6 of 6 go the right way. This met our marks.", "The steepest slope of a uniform reversal's energy against its polarisation, in stress-free cells, against alloy films' coercive fields: 4.0 times as large on 9 values (mark 50%). This missed our marks. In clamped AlScN it's 6 times. Films switch by nuclei and moving walls.", "That slope's relative changes, against those of coercive fields: the changes are 39% off; 12 of 14 go the right way. This met our marks.", "Barriers have no measured values. Other dopants weren't checked, nor the effects of vacancies.", "VASP's r²SCAN+rVV10 differs by 1% on 6 barriers (of 228 meV per formula unit on average).", "In undoped crystals, on 24 barriers (of 409 meV per formula unit on average), the differences from the RPA are 3% for r²SCAN+rVV10, 4% for r²SCAN, 8% for PBEsol, 4% for LDA and 2% for HSE06.", "The free path is searched twice, the second time harder, and the lower sound one is kept. ", "Our DFT code warns that the Berry phases' mesh is coarse, but 2×2×4 k-points changed 7 polarisations by 0.2% at most.", "Another quasi-random arrangement of the dopants changed 12 uniform barriers by 4% on average, and 19 meV per formula unit at most."], "doubts": ["Some of these results are doubtful; see the notes after them."], "starting_state": {"r²SCAN+rVV10": {"a_A": 2.735, "c_A": 4.435, "c_over_a": 1.621, "mean_u": 0.3781, "least_and_most_buckling_of_a_column_A": [0.42, 0.6], "volume_per_cation_site_A3": 14.37, "by_element": {"Be": {"coordination": 4.0, "bond_A": 1.653, "bader_charge_e": 1.76}, "Zn": {"coordination": 4.0, "bond_A": 1.893, "bader_charge_e": 1.29}, "O": {"coordination": 3.8, "bond_A": 1.659, "bader_charge_e": -1.72}}}, "gap_eV": {"r²SCAN+rVV10": 6.49, "HSE06": 7.8}}, "uniform_reversal": {"by the layered hexagonal structure": {"motion": "Each buckled layer flattens, and buckles the other way.", "barrier_meV_per_formula_unit": {"r²SCAN+rVV10": 275.2, "PBEsol": 278.1, "LDA": 311.7, "HSE06": 244.8}, "polarisation_uC_per_cm2": {"r²SCAN+rVV10": 119.6, "r²SCAN": 119.1, "PBEsol": 119.2, "LDA": 121.9}, "steepest_slope_as_a_field_there_and_back_MV_per_cm": {"r²SCAN+rVV10": [48.1, 48.1], "PBEsol": [45.9, 45.5], "LDA": [46.2, 46.3]}, "reversed_state's_energy_meV_per_formula_unit": {"r²SCAN+rVV10": 0.1, "r²SCAN": 0.1, "PBEsol": 0.1, "LDA": 0.1}, "no_field": "In r²SCAN the band takes another way, or is too irregular for one.", "r²SCAN+rVV10": {"anions'_mean_travel_against_the_cations_A": 1.082, "effective_charge_of_an_anion_over_that_travel_e": -1.98, "images": {"charge_switched_uC_per_cm2": [0.0, 3.3, 16.6, 37.5, 65.1, 93.4, 119.6, 146.9, 175.8, 202.7, 223.1, 236.1, 239.3], "energy_meV_per_formula_unit": [0.0, 15.2, 70.6, 152.9, 229.9, 267.8, 275.3, 266.9, 226.5, 149.7, 68.8, 15.0, 0.1], "largest_force_left_eV_per_A": 0.07}}, "top": {"r²SCAN+rVV10": {"a_A": 2.738, "c_A": 5.124, "c_over_a": 1.871, "mean_u": 0.5, "least_and_most_buckling_of_a_column_A": [-0.01, 0.01], "volume_per_cation_site_A3": 16.63, "by_element": {"Be": {"coordination": 3.0, "bond_A": 1.56, "bader_charge_e": 1.76}, "Zn": {"coordination": 3.1, "bond_A": 1.841, "bader_charge_e": 1.31}, "O": {"coordination": 2.8, "bond_A": 1.563, "bader_charge_e": -1.72}}}, "gap_eV": {"r²SCAN+rVV10": 5.87, "HSE06": 7.08}}}}, "lowest_free_path_found": {"search": "PET-MAD relaxed 10 paths, towards 1 reversed state. The one that was kept, by its r²SCAN+rVV10 top, began as the route by the layered hexagonal structure, taken by single columns. It has 22 high summits in PET-MAD, of which r²SCAN+rVV10 refined 1.", "barrier_meV_per_formula_unit": {"r²SCAN+rVV10": 54.2, "r²SCAN": 50.2, "PBEsol": 52.3, "LDA": 58.2, "HSE06": 45.9}, "r²SCAN+rVV10": {"barrier_eV_per_cell": 2.6, "barrier_over_the_lowest_uniform_one": 0.2, "columns_at_the_top": {"under a fifth of the way": 7, "on their way": 1, "over four fifths of the way": 16}}, "top": {"r²SCAN+rVV10": {"a_A": 2.738, "c_A": 4.526, "c_over_a": 1.653, "mean_u": 0.5431, "least_and_most_buckling_of_a_column_A": [-0.6, 0.61], "volume_per_cation_site_A3": 14.69, "by_element": {"Be": {"coordination": 3.9, "bond_A": 1.647, "bader_charge_e": 1.76}, "Zn": {"coordination": 4.0, "bond_A": 1.898, "bader_charge_e": 1.31}, "O": {"coordination": 3.8, "bond_A": 1.652, "bader_charge_e": -1.72}}}, "gap_eV": {"r²SCAN+rVV10": 6.39, "HSE06": 7.66}}}, "changes": {"from": "BeO, stress-free", "the barrier to uniform reversal by the layered hexagonal structure, in meV per formula unit": {"r²SCAN+rVV10": -27.6, "PBEsol": -19.4, "HSE06": -41.9, "methods_agree_on_the_sign": "yes among these, but there is no value in r²SCAN and LDA", "note": "The other case's record lists a doubt on this."}, "the barrier on the lowest free path found, in meV per formula unit": {"r²SCAN+rVV10": -8.1, "r²SCAN": -8.7, "PBEsol": -7.9, "LDA": -8.0, "HSE06": -10.7, "methods_agree_on_the_sign": "yes"}, "the polarisation that reverses by the layered hexagonal structure, in μC/cm²": {"r²SCAN+rVV10": -4.8, "r²SCAN": -4.9, "PBEsol": -4.6, "LDA": -4.6, "methods_agree_on_the_sign": "yes"}}, "r²SCAN+rVV10_structure_at_the_top_by_the_layered_hexagonal_structure": {"cell_A": [[8.214, 0.0, 0.0], [0.0, 9.485, 0.0], [0.0, 0.0, 10.247]], "fractional_positions": {"Be": "0.0017 0.0005 0.9715; 0.1679 0.2505 0.9698; 0.0030 0.1673 0.2085; 0.1647 0.4178 0.2170; 0.9884 0.0001 0.4670; 0.1560 0.2505 0.4681; 0.9999 0.1686 0.7299; 0.1595 0.4171 0.7189; 0.0017 0.5000 0.9708; 0.1678 0.7500 0.9694; 0.0056 0.6669 0.2092; 0.1650 0.9163 0.2151; 0.9880 0.4995 0.4679; 0.1553 0.7511 0.4696; 0.9999 0.6672 0.7298; 0.1617 0.9172 0.7232; 0.3333 0.9996 0.9694; 0.4996 0.2478 0.9634; 0.3292 0.1684 0.2161; 0.4957 0.4064 0.2205; 0.5096 0.2491 0.4770; 0.3285 0.1585 0.7229; 0.3330 0.5006 0.9635; 0.4988 0.7506 0.9713; 0.3270 0.6684 0.2194; 0.4952 0.9244 0.2168; 0.5082 0.7522 0.4684; 0.3279 0.6758 0.7186; 0.5019 0.9150 0.7233; 0.6666 0.9994 0.9699; 0.8340 0.2495 0.9702; 0.6661 0.1653 0.2089; 0.8365 0.4073 0.2078; 0.6775 0.0000 0.4695; 0.8332 0.2483 0.4686; 0.6719 0.1573 0.7302; 0.8404 0.4176 0.7315; 0.6680 0.4998 0.9668; 0.8353 0.7511 0.9747; 0.8383 0.9244 0.2083; 0.6780 0.4989 0.4745; 0.8345 0.7497 0.4653; 0.6735 0.6755 0.7255; 0.8377 0.9176 0.7304", "Zn": "0.3321 0.0012 0.4694; 0.5020 0.4148 0.7213; 0.3314 0.5020 0.4714; 0.6664 0.6639 0.2167", "O": "0.0039 0.0045 0.2094; 0.1659 0.2528 0.2127; 0.9958 0.1628 0.4693; 0.1371 0.4087 0.4652; 0.0001 0.0037 0.7291; 0.1672 0.2504 0.7249; 0.0014 0.1674 0.9690; 0.1689 0.4170 0.9714; 0.9979 0.5000 0.2098; 0.1662 0.7502 0.2128; 0.9955 0.6623 0.4694; 0.1371 0.9092 0.4672; 0.0006 0.5012 0.7288; 0.1620 0.7544 0.7260; 0.0010 0.6667 0.9696; 0.1680 0.9166 0.9712; 0.3284 0.0044 0.2235; 0.4965 0.2439 0.2131; 0.3326 0.1963 0.4704; 0.5274 0.4088 0.4859; 0.3302 0.9936 0.7153; 0.5004 0.2207 0.7264; 0.3328 0.1654 0.9686; 0.4994 0.4163 0.9555; 0.3343 0.4996 0.2278; 0.4755 0.7642 0.2155; 0.3323 0.6969 0.4707; 0.5279 0.9101 0.4723; 0.3088 0.5141 0.7088; 0.5013 0.7490 0.7242; 0.3339 0.6656 0.9679; 0.4992 0.9171 0.9675; 0.6662 0.9997 0.2105; 0.8357 0.2435 0.2102; 0.6705 0.1629 0.4692; 0.8328 0.4122 0.4689; 0.6707 0.9939 0.7290; 0.8325 0.2505 0.7286; 0.6671 0.1664 0.9699; 0.8347 0.4162 0.9703; 0.6649 0.4706 0.2116; 0.8575 0.7638 0.2127; 0.6698 0.6628 0.4624; 0.8328 0.9133 0.4674; 0.6929 0.5156 0.7289; 0.8383 0.7548 0.7271; 0.6669 0.6673 0.9788; 0.8344 0.9176 0.9715"}}, "notes_on_the_results": {"doubts": ["In r²SCAN the band by the layered hexagonal structure settled on another way than in r²SCAN+rVV10, so its top (253.5 meV per formula unit) isn't counted as this route's barrier."]}, "run_times": ["one route's r²SCAN+rVV10 relaxations and elastic bands in our DFT code, with starts and steps from PET-MAD (96 atoms): 864 s on 8 vCPUs (AMD EPYC 9755).", "a search for paths with PET-MAD, and its r²SCAN+rVV10 saddles in our DFT code, 2 runs (96 atoms): 2,234 to 4,040 s each on 16 vCPUs (AMD EPYC 9755, Intel Xeon 6975P-C).", "r²SCAN+rVV10 single points in our DFT code, with a search for lower electronic states and Bader charges (96 atoms): 352 s on 8 vCPUs (AMD EPYC 9755).", "the phases, bands and saddle relaxed again in r²SCAN, in our DFT code, with steps from PET-MAD (96 atoms): 649 s on 8 vCPUs (AMD EPYC 9755).", "r²SCAN single points in our DFT code, with a search for lower electronic states (96 atoms): 56 s on 8 vCPUs (AMD EPYC 9755).", "the phases, bands and saddle relaxed again in PBEsol, in our DFT code, with steps from PET-MAD (96 atoms): 442 s on 8 vCPUs (AMD EPYC 9755).", "PBEsol single points in our DFT code, with a search for lower electronic states (96 atoms): 46 s on 8 vCPUs (AMD EPYC 9755).", "the phases, bands and saddle relaxed again in LDA, in our DFT code, with steps from PET-MAD (96 atoms): 473 s on 8 vCPUs (AMD EPYC 9755).", "LDA single points in our DFT code, with a search for lower electronic states (96 atoms): 39 s on 8 vCPUs (AMD EPYC 9755).", "HSE06 single points in our DFT code, with a search for lower electronic states (96 atoms): 24 s on one H100.", "r²SCAN+rVV10 single points in our DFT code, with a search for lower electronic states and Berry phases (96 atoms): 77 s on 8 vCPUs (AMD EPYC 9755).", "r²SCAN single points in our DFT code, with a search for lower electronic states and Berry phases (96 atoms): 75 s on 8 vCPUs (AMD EPYC 9755).", "PBEsol single points in our DFT code, with a search for lower electronic states and Berry phases (96 atoms): 57 s on 8 vCPUs (AMD EPYC 9755).", "LDA single points in our DFT code, with a search for lower electronic states and Berry phases (96 atoms): 48 s on 8 vCPUs (AMD EPYC 9755)."]}